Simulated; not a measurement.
{"formula": "Tl3Ce2BiS6", "space_group": "C2/m", "property": "effective masses", "method": {"name": "r²SCAN+rVV10 without spin–orbit coupling or phonons, as the bare bands' conductivity masses, averaged over each edge's carriers at 300 K", "program": "The DFT code and BoltzTraP2 26.3.1", "known_error": "We have no test on magnets or on bands as narrow as its holes', whose masses depend strongly on the functional, and whose real carriers often hop as small polarons."}, "notes": ["A carrier's mass is the harmonic mean over directions.", "The distance to the next band is the least at one k-point, among the states within 0.1 eV of the edge.", "The moments are held in their order, which a real crystal may have lost at 300 K. Another order, even of nearly the same energy, can halve or double a heavy mass.", "Values are capped at 50 mₑ. A heavier mass is only rough, and the interpolation's noise can make it far too light.", "Coordinates of k are in the reciprocal axes of the conventional cell.", "The remaining notes are on the crystal's structure and ground state.", "r²SCAN leaves the 4f electron of trivalent Ce at the Fermi level, which can make an insulator a metal. A partly filled 4f shell has several states in r²SCAN, and a calculation can end in one that is up to 0.1 eV per atom above the lowest.", "The ground state's two gaps alone don't show whether spin–orbit coupling has inverted the bands.", "Beside the open 4f shell of trivalent Ce, Eu or Yb, the gap in r²SCAN+rVV10 usually opens at the 4f levels, and was 4 to 8 times too narrow in our tests on five oxides.", "With spin–orbit coupling a gap in r²SCAN+rVV10 is usually too narrow, unless the bands are inverted, so it needn't be nearer the real one than the gap without.", "r²SCAN+rVV10 can choose the wrong magnetic order, or give one to a crystal that really has none."], "caution": "Some of these results are doubtful; see the notes after them.", "structure": {"cell": {"a": 7.212, "b": 12.489, "c": 7.755, "beta": 108.06}, "sites": [["Tl", "2a", 0, 0, 0], ["Tl", "4g", 0, 0.3323, 0], ["Ce", "4h", 0, 0.1666, 0.5], ["Bi", "2d", 0, 0.5, 0.5], ["S", "4i", 0.2383, 0, 0.7097], ["S", "8j", 0.235, 0.3342, 0.7076]], "relaxed_in": "r²SCAN+rVV10", "starting_structure": "a calculated one from the Alexandria database"}, "values": {"electron_mass_mₑ": 0.34, "electron_masses_by_direction_mₑ": {"along [10−1]": 0.18, "at 3° from [101]": 0.54, "along b": 0.71}, "electron_density_of_states_mass_mₑ": 0.41, "effective_density_of_conduction_states_at_300_K_per_cm3": 6.6e+18, "conduction_bottom_at": "zone-boundary point k = (0, 1, 0)", "distance_to_the_next_conduction_band_of_its_spin_eV": 0.49, "hole_mass_mₑ": "over 50", "hole_masses_by_direction_mₑ": {"at 6° from [101]": "over 50", "at 11° from [10−1]": "over 50", "along b": "over 50"}, "hole_density_of_states_mass_mₑ": 35, "effective_density_of_valence_states_at_300_K_per_cm3": 5.1e+21, "valence_top_at": "zone-boundary point k = (0.5, 0.5, 0)", "distance_to_the_next_valence_band_of_its_spin_eV": 1.09}, "ground_state": {"method": "r²SCAN+rVV10", "program": "dft", "energy_above_hull_meV_per_atom": 1, "magnetic_order": "antiferromagnetic", "kind_of_order_is_decided_in_this_method": false}, "notes_on_the_results": {"notes": ["Spin–orbit coupling, which is left out, takes much of r²SCAN+rVV10's gap, so the real masses may be far from these, and even several times lighter.", "Holes, whose edge lies at the zone-boundary point k = (0.5, 0.5, 0): 660 mₑ at 6° from [101], 2400 at 11° from [10−1] and 2700 along b, with a harmonic mean of 1300. Their density-of-states mass, with all bands and valleys, is 34.6 mₑ. At the edge's own wavevector, the next band of its spin lies 1.74 eV lower. Among the states within 0.1 eV of the edge, that vertical distance falls to about 1.09 eV.", "HSE06 puts the valence top at zone-boundary point k = (0, 0, 0.5), so the holes' masses may differ from these.", "The gap of these bands, 0.43 eV, is well under HSE06's, 1.83, so a light band's mass is probably too light.", "The conduction band may be cerium's 4f, which r²SCAN misplaces.", "The remaining notes are on the crystal's structure and ground state.", "The magnetic order is undecided, since the lowest states are too close to rank with confidence.", "The gap depends on the order: in r²SCAN+rVV10 and on the same k-points, another state, with a net moment of 2.0 μB per formula unit, has a gap that is 0.07 eV narrower."]}, "run_times": {"this_property": ["r²SCAN+rVV10 single point with band energies, 6 runs (12 atoms, 5×5×5 k-mesh, spin-polarised): from 2.0 min (bands at 194 k-points) to 3.4 min (bands at 320 k-points) on 16 vCPUs (Intel Xeon), summing to 16 min.", "BoltzTraP2, band interpolation and Boltzmann transport (12 atoms, 6 bands, 687 irreducible k-points): 27 s on 4 vCPUs (Intel Xeon).", "Together these used 4.3 vCPU-hours."]}}